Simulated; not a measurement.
{"formula": "TbZrSb", "space_group": "I4/mmm", "property": "surface energy and work function", "of": {"face": "(1 0 1)", "terminations": ["Sb, with Zr at 0.55 Å beneath it as cut", "Tb, with Zr at 0.73 Å beneath it as cut"]}, "method": {"name": "r²SCAN+rVV10 on a slab", "program": "our DFT code", "known_error": "In our r²SCAN tests, work functions were 0.2 eV too low on average and up to 0.7 (37 faces of 16 crystals), and five elements' mean surface energies within 21% of measurement; compounds' are untested."}, "notes": ["The surface stress is rough: in our test on one face of a metal, it went from 0.8 to 1.9 N/m with the mesh and the thickness.", "The slab's two sides differ, so its energy and stress are their means, and any pair of numbers is in the order of the terminations.", "The slab is bare and stoichiometric. A learned potential (PET-OMat) chose its cut and starting positions, from which r²SCAN+rVV10 relaxed it, with its middle held. A reconstruction may have been missed, and no other thickness was tried.", "The values leave out spin–orbit coupling.", "The remaining notes are on the crystal's structure and ground state.", "Tb is calculated as trivalent, with its 4f electrons held in the core, so their moment and levels are left out. Its PAW file is pslibrary's, regenerated with an added f projector that was set by agreement with VASP.", "The ground state's values with spin–orbit coupling are our DFT code's without it, plus the changes that VASP finds in r²SCAN, since our DFT code can't add it with our PAW files that hold 4f electrons in the core."], "values": {"mean_surface_energy_J_per_m2": 1.66, "work_function_eV": [4.26, 3.49], "mean_tensile_surface_stress_averaged_over_directions_N_per_m": 1.7, "outer_atoms_move_out_from_slab_middle_A": [{"Sb": -0.03}, {"Tb": -0.07}]}, "structure": {"cell": {"a": 4.258, "c": 16.629}, "sites": [["Tb", "4e", 0, 0, 0.177], ["Zr", "4c", 0, 0.5, 0], ["Sb", "4e", 0, 0, 0.3675]], "relaxed_in": "r²SCAN+rVV10", "starting_structure": "a calculated one from the Materials Project", "slab": {"atoms": 18, "thickness_A": 12.4, "surface_cell": {"a": 4.26, "b": 8.84, "gamma": 103.9}}}, "ground_state": {"method": "r²SCAN+rVV10", "program": "our DFT code", "energy_above_hull_meV_per_atom": 0, "magnetic_order_without_4f_moments": "none"}, "notes_on_the_results": {"notes": ["The cut breaks 13.7 Tb–Sb (3.10 to 3.17 Å), 5.5 Tb–Tb (3.87 Å), 5.5 Tb–Zr (3.63 Å), 5.5 Zr–Sb (3.06 Å) and 5.5 Zr–Zr (3.01 Å) bonds per nm², for the two new faces together.", "Another cut of this face gives 1.69 J/m², as the mean of its two sides.", "Another cut of this face gives 1.72 J/m²."]}, "run_times": {"this_property": ["The learned potential PET-OMat, first guess at the structure, which DFT may not use (6 atoms): 14 s on 4 vCPUs (Intel Xeon).", "The learned potential PET-OMat, screening and relaxations of candidate slabs, 3 runs (at most 96 atoms): from 30 s (1 face) to 1.9 min (12 faces) on 16 vCPUs (AMD EPYC), summing to 2.9 min.", "Our DFT code, r²SCAN+rVV10 relaxation in a fixed cell, 6 runs (cell with vacuum): from 18 s (12 atoms, 81 k-points, 5 steps) to 2.3 min (24 atoms, 36 k-points, 6 steps) on 16 vCPUs, summing to 8.8 min.", "Our DFT code, r²SCAN+rVV10 single point, 9 runs: from 15 s (12 atoms, 169 k-points, cell with vacuum) to 3.3 min (24 atoms, 78 k-points, cell with vacuum) on 16 vCPUs (AMD EPYC), summing to 13 min.", "Our DFT code, r²SCAN+rVV10 single point, 2 runs (6 atoms): 34 s (1,352 k-points) and 2.1 min (1,456 k-points) on 4 vCPUs.", "Together these used 6.6 vCPU-hours.", "These runs were for 6 cuts of its faces together."]}}